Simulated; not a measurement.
{"property": "core-level binding energies and their shifts (XPS)", "surface": "Ru(0001), with a quarter layer of O in hcp hollows (2×2)", "species": "GaCl3 (gallium trichloride), after a reaction on the surface. It is split into ClGa (bonded to the surface's Ru) and 2 × Cl (bonded to the surface's Ru). Within the adsorbate 2 Ga–Cl bonds opened.", "structure_from": "r²SCAN+rVV10 in our DFT code relaxed it, after a search with a learned potential. That search was for the whole adsorbate and met this product on the way, so other products may lie lower, and the barrier to it wasn't calculated. In that functional it lies at -2.76 eV from the clean slab and the free adsorbate.", "series": ["Core levels of the products of the adsorption of compounds of Ga on Ru(0001), with a quarter layer of O in hcp hollows (2×2), changing the ligands", "Core levels of the products of the adsorption of the compounds MCl3 on Ru(0001), with a quarter layer of O in hcp hollows (2×2), changing the central atom M", "Core levels of the products of the adsorption of GaCl3 on the metals, nitrides and oxides that meet in selective deposition, changing the surface", "Core levels of the products of the adsorption of GaCl3 on Ru(0001), changing how the surface is ended"], "slab": "The slab was cut from the bulk crystal, with 4 atomic layers. The lowest 2 are held at the bulk's places. Here its cell has 64 Ru, 4 O, Ga and 3 Cl in all, on 1.01 nm², which makes 0.99 of the added species per nm².", "definition": "A binding energy is the energy that takes one electron out of that atom's core shell, with the other electrons relaxed and the nuclei held, as in the main line of an X-ray photoelectron spectrum (XPS). It counts from the Fermi level. For a shift from a gas, the clean face's work function is added. A shift is this line less the other, so that a positive one is a higher binding energy. Its initial-state part is the change in the depth of the shell's Kohn–Sham level without a hole, and its final-state part is the rest, which is negative where the hole is better screened. Satellites, multiplets and vibrations are left out.", "method": "Plane-wave PAW DFT in VASP 6.6.1, in r²SCAN, RPBE and PBEsol, all on that one structure, with a cutoff of 450 eV, real-space projectors, Gaussian smearing of 0.15 eV, a shifted 3×3 mesh, and the Coulomb kernel cut off across the vacuum. The PAW files are Ru, O, Ga_d and Cl_GW. Each energy is the difference of two self-consistent total energies, with and without the hole (ΔSCF). The hole is spherical and has no spin, and the rest of the core is frozen. The runs have no spin. The electron goes to the Fermi level. Our own classical correction, for a charge and its mirror image with the calculated dipole, takes out the repulsion of the hole's periodic images. Charges are Bader's, from critic2, and count the hole's own. They're only a rough guide to a shift, since a hole makes its atom's basin swell, and the border between two atoms of one element moves easily. So a species' gain of Bader electrons overstates what the hole draws from the slab, most of all where its atom is bonded to the surface. A bond here is a distance within about 0.4 Å of the sum of two covalent radii.", "scale": "The calculation gives only differences, so each functional is made to match one measured line of each element, which no shift depends on: Ga 2p3/2 at 1116.4 eV from the Fermi level in gallium (as given by the X-Ray Data Booklet); Cl 2p3/2 at 207.39 eV in HCl gas (as given by Beach, 1985); Ru 3d5/2 at 280 eV from the Fermi level in ruthenium (as given by the X-Ray Data Booklet).", "known_errors": "Our lab check was on faces of metals, clean and with atoms or small molecules. r²SCAN missed 19 measured shifts of the substrate's own top atoms by 0.07 eV on average, or 20% of their mean size (RPBE by 0.06 eV and PBEsol by 0.06 eV), and by 0.1 at most, and had the right sign in 15 of the 15 of 0.2 eV or more. It missed 34 binding energies by 0.20 eV on average, or 0.05% (RPBE by 0.26 eV and PBEsol by 0.27 eV), and by 0.7 at most. In a change of those from one species or surface to another it missed by 0.29 eV, or 23% of the changes' mean size. That met our own marks. It had no case like this one, with such a species on this sort of substrate, so these values' errors may be larger. The scale of Ga is set in a metallic crystal, and carries over to other materials less well. On such scales r²SCAN's binding energies of gases were off from measurements by -0.1 to +0.1 eV for Sn, -1.2 to -0.3 eV for Ti, -1.1 to -0.3 eV for Cr, +0.3 to +0.4 eV for Fe and +0.2 to +0.9 eV for Co (at most 0.3%), and no other element was tested. A distance between such a line and another element's has that error too, and shifts between like compounds should be surer. On the molecules by which we chose the PAW files, r²SCAN's shifts differed on average from those of all-electron PySCF, whose whole core relaxes, by 0.04 eV for Ga (2%; 4 molecules; 0.29 eV in the final-state part alone), 0.09 eV for Cl (3%; 7 molecules; 0.03 eV in the final-state part alone) and 0.34 eV for Ru (5%; 3 molecules; 0.07 eV in the final-state part alone). In tests on Al, Cu or Ru, a line moved by 0.02 eV on average and 0.07 at most with the holes twice as far apart, at the same coverage (6 holes, in PBEsol); by 0.01 eV on average and 0.02 at most with a finer k-mesh (6 holes, in PBEsol); by 0.04 eV on average and 0.14 at most with a cutoff of 600 eV and exact projectors (6 holes, in r²SCAN). At the top of a tall species the holes' distance moved one by 0.11 eV. No thicker slab of a metal was tested. No shift of a surface species from a free molecule was checked against measurements, and such a one also has the error of the face's vacuum level. The lines are for this coverage, and include the field of the species in the other cells. In three PBEsol tests outside metals, a quarter of the coverage moved a line by 0.14 to 0.37 eV, or 14 to 27% of the species' change to the vacuum level. A line also depends on its structure: bonds 0.02 Å shorter moved one molecule's Hf 4f by 0.22 eV.", "substrate": {"about": "Its own lines are of a hole in a supercell of 96 atoms of the bulk crystal, at the slab's calculated lattice. The scales' crystals have lattices of their own, so even a pure metal's line can differ a little from the one that sets its scale.", "binding_energy_eV": {"Ru 3d5/2": {"r²SCAN": 279.99, "RPBE": 280.0, "PBEsol": 279.99}}, "clean_face's_work_function_eV": {"r²SCAN": 5.21, "RPBE": 5.02, "PBEsol": 5.3}, "work_function_with_the_species_in_r²SCAN_eV": 5.42}, "lines": [{"line": "Ga 2p3/2", "atom": "Ga1", "which_is": "Ga in ClGa, bonded to Cl, and to 3 Ru of the surface", "atoms_like_it_with_itself": 1, "bond_lengths_ang": {"Cl": [2.11], "surface Ru": [2.38, 2.75, 2.75]}, "height_over_the_clean_face's_outermost_heavy_atom_ang": 0.9, "binding_energy_eV": {"r²SCAN": 1116.72, "RPBE": 1116.7, "PBEsol": 1116.67}, "in_r²SCAN": {"bader_charge_without_and_with_the_hole_e": [0.82, 0.78], "species'_gain_of_bader_electrons_with_the_hole": 1.01, "correction_for_the_hole's_images_already_included_eV": 0.0}}, {"line": "Cl 2p3/2", "atom": "Cl2", "which_is": "Cl, bonded to 3 Ru of the surface", "atoms_like_it_with_itself": 2, "bond_lengths_ang": {"surface Ru": [2.47, 2.49, 2.5]}, "height_over_the_clean_face's_outermost_heavy_atom_ang": 0.9, "binding_energy_eV": {"r²SCAN": 198.62, "RPBE": 198.7, "PBEsol": 198.76}, "in_r²SCAN": {"bader_charge_without_and_with_the_hole_e": [-0.42, 0.01], "species'_gain_of_bader_electrons_with_the_hole": 0.64, "correction_for_the_hole's_images_already_included_eV": -0.01}}, {"line": "Cl 2p3/2", "atom": "Cl3", "which_is": "Cl in ClGa, bonded to Ga", "atoms_like_it_with_itself": 1, "bond_lengths_ang": {"Ga": [2.11]}, "height_over_the_clean_face's_outermost_heavy_atom_ang": 2.9, "binding_energy_eV": {"r²SCAN": 198.44, "RPBE": 198.53, "PBEsol": 198.49}, "in_r²SCAN": {"bader_charge_without_and_with_the_hole_e": [-0.53, 0.06], "species'_gain_of_bader_electrons_with_the_hole": 0.75, "correction_for_the_hole's_images_already_included_eV": -0.13}}, {"line": "Ru 3d5/2", "atom": "Ru4", "which_is": "surface Ru bonded to O and 9 Ru, and to Cl of the species", "atoms_like_it_with_itself": 6, "bond_lengths_ang": {"O": [1.99], "Ru": "2.59 to 2.85", "species Cl": [2.49]}, "height_over_the_clean_face's_outermost_heavy_atom_ang": -1.1, "binding_energy_eV": {"r²SCAN": 280.25, "RPBE": 280.23, "PBEsol": 280.24}, "shifts": [{"from": "the substrate's own line", "eV": {"r²SCAN": 0.26, "RPBE": 0.24, "PBEsol": 0.25}, "initial-state_part_in_r²SCAN_eV": 0.3, "final-state_part_in_r²SCAN_eV": -0.04}], "in_r²SCAN": {"bader_charge_without_and_with_the_hole_e": [0.35, 0.02], "range_of_the_like_atoms'_initial-state_shifts_from_this_one_eV": [-0.03, 0.02], "correction_for_the_hole's_images_already_included_eV": 0.0}}, {"line": "Ru 3d5/2", "atom": "Ru5", "which_is": "surface Ru bonded to O and 9 Ru, and to Ga of the species", "atoms_like_it_with_itself": 2, "bond_lengths_ang": {"O": [2.01], "Ru": "2.52 to 2.84", "species Ga": [2.75]}, "height_over_the_clean_face's_outermost_heavy_atom_ang": -1.1, "binding_energy_eV": {"r²SCAN": 280.04, "RPBE": 280.02, "PBEsol": 280.02}, "shifts": [{"from": "the substrate's own line", "eV": {"r²SCAN": 0.04, "RPBE": 0.02, "PBEsol": 0.03}, "initial-state_part_in_r²SCAN_eV": 0.09, "final-state_part_in_r²SCAN_eV": -0.05}], "in_r²SCAN": {"bader_charge_without_and_with_the_hole_e": [0.17, -0.14], "correction_for_the_hole's_images_already_included_eV": 0.0}}, {"line": "Ru 3d5/2", "atom": "Ru6", "which_is": "surface Ru bonded to 9 Ru, and to Ga of the species", "atoms_like_it_with_itself": 1, "bond_lengths_ang": {"Ru": "2.54 to 2.71", "species Ga": [2.38]}, "height_over_the_clean_face's_outermost_heavy_atom_ang": -1.2, "binding_energy_eV": {"r²SCAN": 279.41, "RPBE": 279.44, "PBEsol": 279.45}, "shifts": [{"from": "the substrate's own line", "eV": {"r²SCAN": -0.59, "RPBE": -0.55, "PBEsol": -0.54}, "initial-state_part_in_r²SCAN_eV": -0.57, "final-state_part_in_r²SCAN_eV": -0.02}], "in_r²SCAN": {"bader_charge_without_and_with_the_hole_e": [-0.11, -0.41], "correction_for_the_hole's_images_already_included_eV": 0.0}}], "agreement_of_the_functionals": {"shifts_whose_sign_they_agree_on": 2, "shifts_whose_sign_they_disagree_on": 0, "other_shifts_within_0.1_eV_of_zero_in_one_or_more": 1, "their_mean_span": "0.03 eV, or 9% of the shifts' mean size"}, "clean_face's_top_atoms'_binding_energies_in_r²SCAN_eV": ["Ru bonded to O and 9 Ru, 1.1 Å deep: 280.10", "Ru bonded to 9 Ru, 1.2 Å deep: 279.49", "Ru bonded to 12 Ru, 3.2 Å deep: 280.20"], "structure": {"about": "In Å, with z along the outward normal. The atoms with lines are numbered, and the rest of the species and the slab's nearest atoms follow.", "cell_ang": [[10.788, 0.0, 0.0], [-5.394, 9.343, 0.0], [0.0, 0.0, 21.0]], "atoms": ["Ga1 0.00 0.00 0.00", "Cl2 3.63 1.03 -0.05", "Cl3 -0.50 0.30 2.03", "Ru4 3.61 -0.47 -2.03", "Ru5 -0.51 1.78 -2.03", "Ru6 0.90 -0.53 -2.14", "Cl 0.91 -3.67 -0.05", "O 3.67 -2.13 -0.93", "O 0.87 2.66 -0.88", "Ru 0.92 -5.14 -2.04", "Ru 4.91 1.77 -2.04", "Ru 2.21 -2.90 -2.03", "Ru -0.39 -2.89 -2.04", "Ru 2.30 1.78 -2.04", "Ru -3.03 1.75 -2.05", "Ru -0.47 0.26 -4.14", "Ru 0.92 -2.12 -4.16", "Ru 2.29 0.25 -4.16", "Ru -1.78 2.55 -4.15", "Ru -1.80 -0.46 -2.03", "Ru 4.93 0.26 -4.14", "Ru -1.76 4.12 -2.15", "Ru 3.61 -2.09 -4.14", "Ru 0.92 2.58 -4.18", "Ru 6.33 -0.54 -2.15", "Ru 0.91 4.24 -2.05", "Ru 5.06 -2.93 -2.05", "O -1.88 -2.10 -0.88", "O -4.42 2.54 -0.93"]}, "run_times": ["the ground state of a slab in VASP, in PBEsol and then RPBE and then r²SCAN (72 atoms): 1,734 s on 16 vCPUs (AMD EPYC).", "a core hole of a slab in VASP, in PBEsol and then RPBE and then r²SCAN, 6 runs (72 atoms): 1,310 to 3,253 s each on 16 vCPUs (AMD EPYC, Intel Xeon)."]}